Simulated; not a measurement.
{"formula": "FeSeBr7", "space_group": "Pc", "property": "refractive index and optical absorption", "method": {"name": "r²SCAN+U+rVV10 by independent particles, moved to HSE06's gap, without excitons, local fields, phonons or spin–orbit coupling", "program": "dft", "known_error": "We have no test on magnets, and in our tests on 54 other crystals with direct gaps over 1.2 eV, it missed the refractive index measured below the gap by 3% on average."}, "notes": ["In a magnet one shift for all transitions is crude, and those within an ion's own shell, which colour many such crystals, are missing.", "The onsets share the error of HSE06's gap. In our tests on 44 magnetic insulators of 3d metals, HSE06 missed the measured gap, mostly an edge of absorption, by 0.7 eV on average, and was usually too wide.", "The remaining notes are on the crystal's structure and ground state.", "In our tests on five chlorides and bromides, the gap in r²SCAN with a U was up to 1.5 eV too narrow.", "r²SCAN+U+rVV10 can choose the wrong magnetic order, or give one to a crystal that really has none."], "values": {"refractive_index_at_long_wavelengths": 2.21, "electronic_permittivity": 4.9, "refractive_index_at_589_nm": 2.46, "refractive_index_at_589_nm_by_polarisation": {"nearly perpendicular to the ab plane": 2.38, "at 3° from a": 2.48, "along b": 2.5}, "birefringence_at_long_wavelengths": 0.1, "birefringence_at_589_nm": 0.121, "abbe_number": 5.0, "onset_of_direct_absorption_at_1_per_μm_eV": 2.76, "onset_above_band_gap_eV": 0.01, "onset_of_direct_absorption_at_10_per_μm_eV": 2.96, "direct_absorption_at_589_nm_per_μm": 0, "efficiency_of_an_ideal_solar_cell_0.5_μm_thick_by_direct_absorption_percent": 7.7}, "structure": {"cell": {"a": 6.508, "b": 6.448, "c": 14.611, "beta": 100.38}, "sites": [["Fe", "2a", 0, 0.0054, 0], ["Se", "2a", 0.2778, 0.4242, 0.1637], ["Br", "2a", 0.1246, 0.3704, 0.765], ["Br", "2a", 0.3412, 0.1282, 1.0017], ["Br", "2a", 0.4726, 0.1954, 0.2712], ["Br", "2a", 0.5492, 0.3621, 0.6342], ["Br", "2a", 0.7789, 0.1488, 0.8703], ["Br", "2a", 0.9043, 0.1263, 0.1394], ["Br", "2a", 0.9779, 0.3573, 0.4922]], "relaxed_in": "r²SCAN+U+rVV10 (U = 2.5 eV on Fe)", "starting_structure": "a measured one from the Crystallography Open Database"}, "ground_state": {"method": "r²SCAN+U+rVV10", "program": "dft", "energy_above_hull_meV_per_atom": 18, "magnetic_order": "antiferromagnetic"}, "notes_on_the_results": {"notes": ["Every transition is moved up by 0.63 eV, which makes the least direct gap 2.76 eV, as in HSE06. That is also its band gap, to within 0.02 eV.", "The transition across r²SCAN+U+rVV10's least direct gap is weak: its Kane energy 2|p|²/m is 0.46 eV, as a mean over polarisations. The first transition at that point whose mean Kane energy is 1 eV or more lies 0.33 eV higher.", "Some polarisation reaches 1 per μm at 2.76 eV, and at 2.86 eV all of them do, a spread of 0.10 eV. The first polarisation lies at 47° from c and the last at 39° from a, 88° apart.", "Up to 10 eV, the mean ε₂, smoothed by 0.1 eV, has peaks of 8.5 at 3.8 eV, 1.6 at 6.2 eV and 4.3 at 8.8 eV.", "Sunlight (AM1.5G) offers 3.5 mA/cm² above the band gap of 2.75 eV, of which a film 500 nm thick on a mirror, with no reflection at its front, absorbs 3.4. With only the radiative loss of a perfect absorber with that gap, a film's efficiency would be 7.7%."]}, "run_times": {"this_property": ["HSE06 single point with band energies (36 atoms, 4 k-points, bands at 7 k-points, spin-polarised): 88 s on 32 vCPUs (AMD EPYC).", "r²SCAN+U+rVV10 single point with independent-particle optics (36 atoms, 36 k-points, 18-point k-mesh for the optics, 388 bands, k·p interpolation between the k-points, spin-polarised): 4.7 min on 16 vCPUs (AMD EPYC).", "r²SCAN+U+rVV10 single point with independent-particle optics (36 atoms, 36 k-points, 1 k-point for the optics, 91 empty bands, spin-polarised): 5.2 min on 16 vCPUs (AMD EPYC).", "Together these used 3.4 vCPU-hours."]}}